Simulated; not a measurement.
{"formula": "YBi3Te6", "space_group": "P2_1/m", "property": "effective masses", "method": {"name": "r²SCAN+rVV10 without spin–orbit coupling or phonons, as the bare bands' conductivity masses, averaged over each edge's carriers at 300 K", "program": "The DFT code and BoltzTraP2 26.3.1", "known_error": "In our tests on two lead chalcogenides, of whose gaps spin–orbit coupling takes much, masses without it were about four times the measured ones or more."}, "notes": ["A carrier's mass is the harmonic mean over directions.", "The distance to the next band is the least at one k-point, among the states within 0.1 eV of the edge.", "Coordinates of k are in the reciprocal axes of the conventional cell.", "The remaining notes are on the crystal's structure and ground state.", "Without spin–orbit coupling, the gap in r²SCAN+rVV10 of a compound of Pb, Bi or Po can be far wider than the real one, as it is in PbTe and Bi₂Te₃.", "With spin–orbit coupling a gap in r²SCAN+rVV10 is usually too narrow, so it needn't be nearer the real one than the gap without."], "caution": "Some of these results are doubtful; see the notes after them.", "values": {"electron_mass_mₑ": 0.67, "electron_masses_by_direction_mₑ": {"at 12° from [10−1]": 0.33, "at 13° from [101]": 1.1, "along b": 1.8}, "electron_density_of_states_mass_mₑ": 2.2, "effective_density_of_conduction_states_at_300_K_per_cm3": 8.2e+19, "conduction_bottom_at": "near k = (0.47, 0, −0.32)", "distance_to_the_next_conduction_band_eV": 0.01, "hole_mass_mₑ": 0.77, "hole_masses_by_direction_mₑ": {"along c": 0.41, "along b": 0.93, "normal to the bc plane": 2.4}, "hole_density_of_states_mass_mₑ": 0.92, "effective_density_of_valence_states_at_300_K_per_cm3": 2.2e+19, "valence_top_at": "zone-boundary point k = (0, 0, 0.5)", "distance_to_the_next_valence_band_eV": 0.25}, "structure": {"cell": {"a": 13.049, "b": 4.325, "c": 13.009, "beta": 109.9}, "sites": [["Y", "2e", 0.1917, 0.25, 0.042], ["Bi", "2e", 0.3407, 0.25, 0.4443], ["Bi", "2e", 0.599, 0.25, 0.1459], ["Bi", "2e", 0.9645, 0.25, 0.6958], ["Te", "2e", 0.1218, 0.25, 0.4776], ["Te", "2e", 0.2359, 0.25, 0.8075], ["Te", "2e", 0.5668, 0.25, 0.3891], ["Te", "2e", 0.6109, 0.25, 0.9208], ["Te", "2e", 0.7658, 0.25, 0.758], ["Te", "2e", 0.9691, 0.25, 0.1015]], "relaxed_in": "r²SCAN+rVV10", "starting_structure": "a calculated one from the Alexandria database"}, "ground_state": {"method": "r²SCAN+rVV10", "program": "dft", "energy_above_hull_meV_per_atom": 45, "magnetic_order": "none"}, "notes_on_the_results": {"notes": ["Spin–orbit coupling, which is left out, takes much of HSE06's gap, so the real masses may be far from these, and even several times lighter.", "Spin–orbit coupling may invert these bands, which would make these masses false."]}, "run_times": {"this_property": ["r²SCAN+rVV10 single point with band energies, 7 runs (20 atoms, 40 k-points): from 11 s (bands at 1 k-point) to 89 s (bands at 320 k-points) on 16 vCPUs (AMD EPYC), summing to 6.4 min.", "BoltzTraP2, band interpolation and Boltzmann transport (20 atoms, 6 bands, 720 irreducible k-points): 12 s on 4 vCPUs (AMD EPYC).", "Together these used 1.7 vCPU-hours."]}}